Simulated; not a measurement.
{"material": "Pm-3m HfRu(111) on P6₃/mmc Hf₂S(0001)", "family": "joints between two conductors", "design": {"substrate": "Hf2S", "film": "HfRu", "fit": 1}, "method": "One abrupt interface between two stoichiometric slabs in vacuum, at 0 K, with the film strained to the substrate. Indices are on the axes of each space group's standard setting. Each crystal was relaxed beforehand in r²SCAN+rVV10 in VASP. The learned potential PET-MAD ranked its faces and endings, and with D3 chose the arrangement, and but for magnetic metals and some other magnets set the film's thinning and inner displacements and each slab's far face, which DFT holds as they are. r²SCAN+rVV10 in our DFT code (PAW, 480 eV, dipole correction) relaxed up to 6 Å on each side of the interface, and the same atoms of each slab alone, for up to three pairs of endings. The values are those of the pair with the highest work of separation less the cost of its two cuts, which is the potential's less what the bare slabs gain in DFT.", "check_against_measurements": {"summary": "The works were compared with published values for 30 pairs. The 6 pairs of solid elements, whose values rest on estimated surface energies, were 0.27 J/m² off (root mean square), but the 24 of a metal on a carbide, nitride or boride, mostly measured as liquid drops and then raised by 28% (the median by which the solid metals' calculated surface energies exceed their liquids' measured surface tensions), were 1.3 J/m² too high on average, and their differences hardly beat predicting none (1.15 against 1.26 J/m²). The work functions of 41 faces, nearly all of elements, were 0.31 eV off, and 0.11 eV too low on average. Works between other compounds, and the distance, are unchecked. About a fifth of the library was added after this comparison: most of its magnets, ordered alloys and semimetals, every crystal of over 24 atoms, and those with Pr, Nd or a noble gas.", "properties": {"work of separation": {"bar": "missed, with an error in a change of 1.18 J/m², against a bar of 0.45 and 1.44 for predicting no change", "least_change_taken_as_resolved": "1.45 J/m²"}, "contact potential": {"bar": "missed, with an error in a change of 0.41 eV, against a bar of 0.30 and 0.82 for predicting no change", "least_change_taken_as_resolved": "0.45 eV"}}}, "warnings": ["Nothing tests how far the two crystals would react in time, or whether this interface could be grown. Other faces, endings or oxygen contents can give very different values."], "substrate": {"formula": "Hf2S", "space_group": "P6_3/mmc", "lattice_lengths_A": [3.366, 3.366, 11.71], "face": "(0001)", "cells_in_the_ending": 1, "outer_planes_before_relaxing": "Hf, Hf at 2.3 Å", "on_the_relaxed_bare_face": "each element's outermost atom lies at a depth of 0.0 Å for Hf and 4.1 Å for S", "bare_work_function_eV": 4.49}, "film": {"formula": "HfRu", "space_group": "Pm-3m", "lattice_lengths_A": [3.219, 3.219, 3.219], "face": "(111)", "cells_in_the_ending": 1, "outer_planes_before_relaxing": "Ru, Hf at 0.9 Å, Ru at 1.9 Å, Hf at 2.8 Å", "on_the_relaxed_bare_face": "each element's outermost atom lies at a depth of 0.0 Å for Ru and 0.7 Å for Hf", "note": "The lattice lengths are the unstrained crystal's, and the bare levels the strained film's.", "bare_work_function_eV": 4.15}, "fit": "4 cells of HfRu(111) on 7 of Hf₂S(0001), with [01-1] along [5-4-10], in 68.7 Å² and 98 atoms; the film is strained by −2.2% and −2.2% in the plane and +2.4% along its normal", "values": {"work_of_separation_J_per_m2": 4.8, "shortest_distance_across_A": 2.49, "contact_potential_eV": -0.34}, "standard_errors": {}, "definitions": {"work_of_separation_J_per_m2": "The energy to part the interface into two relaxed slabs, with the film still strained.", "shortest_distance_across_A": "The shortest distance between an atom of the substrate and one of the film.", "contact_potential_eV": "The film's work function less the substrate's, on the bare faces that join."}, "search": ["the learned potential PET-MAD, with D3's dispersion, relaxed 64 placings of 4 pairs of endings, and has a work of separation of 4.90 J/m² for this one", "Hf₂S ends, before relaxing and in one cell of its face, in Hf, Hf at 2.3 Å", "HfRu ends, before relaxing and in one cell of its face, in Ru, Hf at 0.9 Å, Ru at 1.9 Å, Hf at 2.8 Å"], "other_endings": [], "bonding": "shortest distance across 2.49 Å (Ru–Hf, the film's atom first); contacts within 1.17 times their covalent radii and 0.7 Å of both atoms' shortest: Ru–Hf 18.9 per nm² at 2.49–3.15 Å, Hf–Hf 11.6 per nm² at 2.97–3.36 Å", "structure": {"cell_A": [[-1.683, 8.744, 0.0], [-6.732, -5.83, 0.0], [0.0, 0.0, 38.4]], "symbols": "S Hf Hf S Hf Hf S Hf Hf S Hf Hf S Hf Hf S Hf Hf S Hf Hf S Hf Hf S Hf Hf S Hf Hf S Hf Hf S Hf Hf S Hf Hf S Hf Hf Hf Ru Hf Ru Hf Ru Hf Ru Hf Ru Hf Ru Hf Ru Hf Ru Hf Ru Hf Ru Hf Ru Hf Ru Hf Ru Hf Ru Hf Ru Hf Ru Hf Ru Hf Ru Hf Ru Hf Ru Hf Ru Hf Ru Hf Ru Hf Ru Hf Ru Hf Ru Hf Ru Hf Ru", "substrate_atoms": 42, "positions_from_the_learned_potential_A": [[-5.05, -2.92, 7.29], [-5.05, -0.97, 8.82], [-3.37, -1.94, 11.23], [-5.06, -2.95, 13.04], [-3.31, -1.9, 14.63], [-4.43, -0.74, 17.18], [-6.73, -0.0, 7.29], [-6.73, 1.94, 8.82], [-5.05, 0.97, 11.23], [-6.71, -0.05, 12.99], [-5.05, 0.97, 14.69], [-6.84, 1.27, 17.22], [-3.37, -0.0, 7.29], [-3.36, 1.94, 8.82], [-1.68, 0.97, 11.23], [-3.34, 0.05, 12.99], [-1.75, 1.12, 14.89], [-3.87, 2.35, 17.17], [-5.05, 2.91, 7.29], [-5.05, 4.86, 8.82], [-3.37, 3.89, 11.23], [-5.1, 2.91, 12.98], [-3.43, 3.91, 14.62], [-5.09, 5.05, 16.98], [-1.68, 8.74, 7.29], [-6.73, -3.89, 8.82], [-6.73, 3.89, 11.23], [-0.02, 0.04, 13.04], [-6.81, 3.74, 14.9], [-6.7, -3.87, 17.64], [-1.68, 2.91, 7.29], [-1.68, 4.86, 8.82], [-6.73, -1.94, 11.23], [-1.64, 2.92, 13.04], [-6.57, -1.95, 14.88], [-1.81, 4.69, 16.97], [-3.37, 5.83, 7.29], [-1.68, -0.97, 8.82], [-1.68, 6.8, 11.23], [-3.37, 5.83, 12.92], [-1.68, 6.74, 14.64], [-1.48, -0.99, 16.98], [-1.65, 3.91, 31.11], [-5.86, -1.43, 30.14], [-6.7, -3.86, 29.35], [-1.65, 3.91, 28.33], [-5.86, -1.44, 27.38], [-6.7, -3.87, 26.41], [-1.65, 3.91, 25.46], [-5.86, -1.44, 24.51], [-6.7, -3.87, 23.55], [-1.66, 3.9, 22.61], [-5.89, -1.42, 21.64], [-6.7, -3.87, 20.71], [-1.75, 3.8, 19.76], [-6.15, -1.43, 18.8], [-4.17, -3.38, 31.11], [-3.33, 5.85, 30.14], [-4.18, 3.42, 29.35], [-4.18, -3.38, 28.33], [-3.34, 5.85, 27.38], [-4.18, 3.42, 26.41], [-4.18, -3.38, 25.46], [-3.34, 5.85, 24.51], [-4.17, 3.42, 23.55], [-4.18, -3.37, 22.61], [-3.33, 5.85, 21.63], [-4.2, 3.41, 20.73], [-4.21, -3.25, 19.76], [-3.32, 5.84, 18.82], [-0.81, -0.46, 31.11], [-6.7, 2.94, 30.14], [-7.54, 0.51, 29.35], [-0.81, -0.46, 28.33], [-6.7, 2.93, 27.38], [-7.54, 0.51, 26.41], [-0.81, -0.47, 25.46], [-6.7, 2.93, 24.51], [-7.55, 0.51, 23.55], [-0.8, -0.47, 22.61], [-6.67, 2.95, 21.64], [-7.52, 0.49, 20.73], [-0.67, -0.5, 19.76], [-6.54, 3.18, 18.78], [-5.02, 0.99, 31.11], [-2.49, 1.48, 30.14], [-3.33, -0.95, 29.35], [-5.02, 0.99, 28.33], [-2.49, 1.48, 27.38], [-3.34, -0.95, 26.41], [-5.02, 0.99, 25.46], [-2.5, 1.48, 24.51], [-3.34, -0.96, 23.55], [-5.02, 0.99, 22.61], [-2.49, 1.43, 21.64], [-3.33, -0.93, 20.72], [-5.01, 0.99, 19.74], [-2.35, 1.21, 18.78]], "relaxed_positions_A": [[-5.05, -2.92, 7.29], [-5.05, -0.97, 8.82], [-3.37, -1.94, 11.23], [-5.06, -2.95, 13.01], [-3.33, -1.92, 14.64], [-4.56, -0.79, 17.15], [-6.73, -0.0, 7.29], [-6.73, 1.94, 8.82], [-5.05, 0.97, 11.23], [-6.71, -0.04, 12.98], [-5.04, 0.98, 14.69], [-6.82, 1.45, 17.14], [-3.37, -0.0, 7.29], [-3.36, 1.94, 8.82], [-1.68, 0.97, 11.23], [-3.34, 0.04, 12.98], [-1.74, 1.09, 14.85], [-3.76, 2.3, 17.18], [-5.05, 2.91, 7.29], [-5.05, 4.86, 8.82], [-3.37, 3.89, 11.23], [-5.09, 2.93, 12.98], [-3.39, 3.9, 14.65], [-5.07, 4.98, 17.0], [-1.68, 8.74, 7.29], [-6.73, -3.89, 8.82], [-6.73, 3.89, 11.23], [-0.02, 0.04, 13.01], [-6.8, 3.8, 14.83], [-6.73, -3.9, 17.64], [-1.68, 2.91, 7.29], [-1.68, 4.86, 8.82], [-6.73, -1.94, 11.23], [-1.64, 2.92, 13.01], [-6.6, -1.95, 14.84], [-1.74, 4.79, 17.01], [-3.37, 5.83, 7.29], [-1.68, -0.97, 8.82], [-1.68, 6.8, 11.23], [-3.36, 5.83, 12.92], [-1.67, 6.77, 14.65], [-1.58, -1.02, 17.0], [-1.67, 3.87, 31.17], [-5.87, -1.47, 30.2], [-6.72, -3.9, 29.41], [-1.67, 3.87, 28.39], [-5.88, -1.47, 27.44], [-6.72, -3.9, 26.47], [-1.67, 3.87, 25.52], [-5.88, -1.47, 24.57], [-6.72, -3.9, 23.6], [-1.68, 3.86, 22.68], [-5.92, -1.45, 21.7], [-6.73, -3.9, 20.79], [-1.8, 3.75, 19.79], [-6.22, -1.48, 18.88], [-4.19, -3.41, 31.17], [-3.35, 5.82, 30.2], [-4.19, 3.39, 29.41], [-4.19, -3.41, 28.39], [-3.35, 5.81, 27.44], [-4.19, 3.39, 26.47], [-4.2, -3.42, 25.52], [-3.35, 5.81, 24.57], [-4.19, 3.38, 23.6], [-4.2, -3.4, 22.68], [-3.36, 5.81, 21.69], [-4.22, 3.38, 20.83], [-4.24, -3.25, 19.8], [-3.38, 5.82, 18.89], [-0.82, -0.5, 31.17], [-6.71, 2.9, 30.2], [-7.56, 0.47, 29.41], [-0.83, -0.5, 28.39], [-6.72, 2.9, 27.44], [-7.56, 0.47, 26.47], [-0.83, -0.5, 25.52], [-6.72, 2.9, 24.57], [-7.56, 0.48, 23.61], [-0.82, -0.51, 22.68], [-6.69, 2.92, 21.7], [-7.55, 0.44, 20.84], [-0.67, -0.56, 19.79], [-6.56, 3.2, 18.89], [-5.03, 0.96, 31.17], [-2.51, 1.45, 30.2], [-3.35, -0.98, 29.41], [-5.03, 0.96, 28.39], [-2.51, 1.44, 27.44], [-3.35, -0.99, 26.47], [-5.04, 0.96, 25.52], [-2.51, 1.44, 24.57], [-3.36, -0.99, 23.6], [-5.04, 0.96, 22.68], [-2.51, 1.4, 21.7], [-3.35, -0.97, 20.83], [-5.05, 0.96, 19.76], [-2.35, 1.16, 18.89]], "largest_force_eV_per_A": 0.045}, "run_times": ["structure search with the learned potential PET-MAD and D3 (98 atoms): 179 s on 16 vCPUs (AMD EPYC).", "r²SCAN+rVV10 relaxation of a slab in our DFT code, 3 runs (42 to 98 atoms): 20 to 178 s each on 16 vCPUs (AMD EPYC).", "r²SCAN+rVV10 single point of a slab in our DFT code, 3 runs (42 to 98 atoms): 18 to 277 s each on 16 vCPUs (AMD EPYC)."]}